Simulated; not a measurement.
{"material": "amorphous Sn₇₇Zn₁₃W₁₀ oxide", "nominal_atomic_percent": {"O": 66.33, "Sn": 25.93, "W": 3.37, "Zn": 4.38}, "how_its_cells_were_made": "The learned potential PET-MAD-S 1.6 cooled 6 melts of about 100 atoms (starting temperature 3100 to 3500 K) at 68 to 77 K/ps, with its pressure corrected to DFT's, to 45% of their starting temperature, and then to 300 K in a few ps. VASP, in r²SCAN+rVV10 without spin, then relaxed each glass's atoms and volume at 0 K. Springs kept the hot anions from pairing. So fast a quench leaves more disorder than a real glass has, and the composition may really crystallise or unmix.", "cell": "Number 2 of 6. One cell's values scatter about the glass's.", "atoms_in_the_cell": {"O": 68, "Sn": 26, "W": 4, "Zn": 4}, "structure": {"method": "A learned potential's quench, last relaxed in r²SCAN+rVV10 by our DFT code.", "cubic_cell_side_angstrom": 10.97, "positions_angstrom": {"O": [[3.48, 2.24, 1.09], [10.62, 9.37, 3.76], [6.37, 6.37, 2.79], [5.18, 10.77, 2.9], [0.19, 9.29, 9.44], [4.65, 7.2, 4.87], [0.35, 6.69, 3.64], [7.04, 10.46, 7.47], [7.63, 3.45, 3.18], [3.94, 3.96, 6.7], [2.77, 4.98, 3.9], [2.56, 10.32, 3.49], [1.13, 10.09, 7.04], [10.76, 1.32, 10.28], [9.7, 0.1, 7.43], [5.97, 4.49, 8.83], [3.84, 6.14, 10.3], [1.26, 3.52, 6.0], [10.01, 6.72, 8.31], [6.85, 10.95, 10.47], [6.32, 7.76, 9.85], [8.77, 8.38, 1.83], [3.07, 7.41, 2.43], [10.13, 10.44, 1.06], [1.92, 8.67, 5.15], [7.55, 7.82, 7.43], [2.45, 0.38, 9.18], [9.29, 6.79, 10.89], [1.61, 5.25, 1.25], [0.74, 2.0, 7.84], [0.71, 8.05, 1.37], [4.5, 0.04, 0.51], [1.06, 2.67, 1.45], [5.2, 9.56, 8.61], [9.22, 4.12, 8.71], [10.03, 4.28, 0.57], [4.28, 4.74, 1.65], [3.31, 2.2, 3.64], [8.57, 9.22, 9.71], [9.32, 2.51, 5.84], [1.81, 6.47, 6.53], [5.22, 1.35, 8.87], [3.33, 3.32, 9.55], [10.19, 5.16, 5.95], [8.68, 10.78, 4.91], [1.69, 0.17, 1.18], [3.25, 8.63, 10.83], [6.12, 1.49, 5.99], [10.04, 1.51, 2.55], [5.7, 2.68, 10.9], [2.69, 8.3, 8.08], [0.62, 0.67, 4.99], [0.89, 4.49, 8.46], [8.19, 2.3, 0.09], [7.78, 1.89, 8.35], [4.1, 9.81, 6.06], [0.94, 6.77, 9.95], [0.31, 4.01, 3.56], [6.9, 5.15, 0.4], [3.39, 1.34, 6.51], [10.32, 8.21, 6.4], [7.58, 0.1, 1.97], [4.76, 6.87, 7.55], [7.45, 5.17, 6.34], [8.31, 6.94, 4.73], [6.16, 8.6, 1.29], [5.47, 4.6, 4.72], [8.82, 5.65, 2.42]], "Sn": [[10.42, 10.11, 5.75], [10.11, 8.67, 0.15], [0.74, 7.82, 8.02], [4.26, 7.91, 9.33], [4.41, 6.06, 3.3], [5.55, 5.11, 7.01], [10.41, 3.51, 7.24], [8.97, 6.63, 6.6], [2.62, 3.68, 2.3], [4.97, 4.54, 10.55], [7.52, 6.96, 1.15], [7.36, 5.19, 4.19], [1.5, 8.53, 3.22], [8.16, 3.85, 1.33], [3.66, 1.44, 10.22], [2.32, 7.03, 0.5], [2.38, 10.81, 5.53], [3.42, 7.8, 6.23], [10.81, 5.33, 2.15], [2.37, 3.25, 7.73], [5.05, 0.2, 7.19], [8.08, 1.03, 6.43], [1.08, 5.28, 5.08], [0.5, 0.21, 8.67], [3.41, 0.64, 2.3], [10.42, 5.33, 9.74]], "W": [[6.93, 1.69, 9.88], [7.14, 8.99, 8.7], [6.1, 10.37, 1.39], [0.17, 1.13, 1.06]], "Zn": [[10.66, 2.27, 4.31], [9.21, 10.67, 2.94], [4.51, 2.74, 5.18], [9.48, 7.8, 3.56]]}}, "density": {"method": "The volume that VASP's r²SCAN+rVV10 gave after the learned potential's quench.", "known_error": "It was 4% from the measured density (root mean square) in 45 oxide glasses and dense films.", "g_per_cm3": 6.51}, "thermal_conductivity": {"method": "Calculated by the harmonic theory of Allen and Feldman, in r²SCAN+rVV10 without spin, by our plane-wave PAW DFT code. That relaxed the cell's atoms again at its volume, to 0.003 eV/Å, and found its force constants by perturbation theory, at 500 eV and Γ. They were interpolated to 4×4×4 wavevectors, with the long-ranged forces of the Born charges. A mode's diffusivity sums its couplings to the others by the heat flux, and we gave that sum's delta function a Gaussian's standard deviation of 1.1 meV, which is four spacings of the lower half of the modes. The modes have Bose–Einstein statistics, and the structure is frozen at every temperature. Anharmonicity, the long free paths of sound waves, any electrons' heat and a film's interfaces are left out.", "known_error": "It usually reads low, and it failed its check on films. For about 55 bulk oxide glasses at room temperature, it gave a median 0.8 of the measured value, and 0.65 to 1.1 for eight in ten. About a quarter of those were measured as diffusivities, which we multiplied by our own heat capacities. For 19 oxide and nitride films the median was 0.8 too, but that range was 0.5 to 1.6, and it predicted the changes between one laboratory's films no better than assuming none. In–Zn and In–Ga–Zn oxides read 0.45 to 0.75, and no oxide of Hf or Zr could be checked. Other temperatures are nearly unchecked, and the cold values can be much lower still, as Si₃N₄'s was at 100 K.", "at_300_k_w_per_m_k": 0.708, "along_x_y_and_z_at_300_k_w_per_m_k": [0.697, 0.698, 0.731], "by_temperature_w_per_m_k": {"100 K": 0.388, "150 K": 0.514, "200 K": 0.603, "250 K": 0.665, "300 K": 0.708, "400 K": 0.763, "500 K": 0.793, "600 K": 0.811}}, "dielectric_response": {"method": "Perturbation theory in r²SCAN+rVV10 by our DFT code, on a shifted 2×2×2 mesh, with the ions' part from the harmonic modes at Γ. One soft mode can dominate that part in a cell.", "known_error": "These weren't themselves checked against measurements. In 356 oxide cells both constants were a median 2% above those of a method in VASP, whose static constant erred by about 25% against measured oxides. That one was 1.6 to 1.8 times too high for five of nine films with much La or Zr, and only 0.4 to 0.6 of the four highest measured constants, those of Nb₂O₅, SrTa₂O₆, LaLuO₃ and a bismuth borate.", "electronic_dielectric_constant": 4.2, "static_dielectric_constant": 14.6, "mean_born_charges_e": {"O": -2.05, "Sn": 4.17, "W": 5.29, "Zn": 2.4}}, "run_times": ["r²SCAN+rVV10 relaxation, perturbation theory with a field and Allen–Feldman sums in our DFT code (102 atoms): 775 s on 16 vCPUs (AMD EPYC)."]}